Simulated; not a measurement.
{"formula": "Ca2NiPt4Sb3", "space_group": "P-4m2", "property": "magnetic ground state among collinear orders", "method": {"name": "r²SCAN", "program": "dft", "known_error": "On metals of V to Ni other than oxides and halides in our tests, it told rightly whether a magnet has a net moment or is an antiferromagnet in 82 of 96, made strong magnets' net moments 14% too large on average, and gave moments to 13 of 22 that have no magnetic order. Its competing phases and elements may have used any of our builds. Put on one zero, their energies agreed within 0.13 meV per atom in nine of ten, but about one magnetic run in fifty ended in another state."}, "notes": ["The moments are spins alone, and a site's is that within a sphere whose radius is about 0.4 of its atom's shortest bond.", "A label such as Pt3 counts that element's sites, in the structure's order.", "The values with spin–orbit coupling rest on a further run, with no atom moved and the spins started along c. All the others leave it out.", "Plain r²SCAN's moments in the antiferromagnetic metals that we tested were about right where the measured ones are large, but 1 to 2 μB too high where those are about 2 μB or less. Plain r²SCAN also gives moments, small or large, to many metals that have no magnetic order."], "caution": "Some of these results are doubtful; see the notes after them.", "structure": {"cell": {"a": 4.471, "c": 10.562}, "sites": [["Ca", "2g", 0, 0.5, 0.2438], ["Ni", "1a", 0, 0, 0], ["Pt", "1c", 0.5, 0.5, 0.5], ["Pt", "1d", 0, 0, 0.5], ["Pt", "2g", 0, 0.5, 0.8782], ["Sb", "1b", 0.5, 0.5, 0], ["Sb", "2g", 0, 0.5, 0.6361]], "relaxed_in": "r²SCAN", "starting_structure": "a calculated one from the Alexandria database"}, "values": {"magnetic_order": "antiferromagnetic", "kind_of_order_is_decided_in_this_method": false, "net_moment_μB_per_formula_unit": 0.0, "site_moments_μB": {"Ni": [0.89, -0.89], "Pt3": [0.07, -0.07]}, "with_spin_orbit": {"sizes_of_spin_moments_μB": {"Ni": 0.87}}, "without_it_on_the_same_k_points": {"sizes_of_spin_moments_μB": {"Ni": 0.89}}, "list_of_orders_from_another_structure_or_filling": [{"order": "the ground state's order (spins opposed in none of the Ni–Ni pairs at 4.47 Å, none at 6.32 Å and half at 10.57 Å)", "energy_meV_per_magnetic_atom": -17.7}, {"order": "spins opposed in none of the Ni–Ni pairs at 4.47 Å, none at 6.32 Å and all at 10.57 Å", "energy_meV_per_magnetic_atom": -0.2}, {"order": "parallel spins", "energy_meV_per_magnetic_atom": 0}, {"order": "spins opposed in half of the Ni–Ni pairs at 4.47 Å, all at 6.32 Å and none at 10.57 Å", "energy_meV_per_magnetic_atom": 0.0}, {"order": "spins opposed in all of the Ni–Ni pairs at 4.47 Å, none at 6.32 Å and none at 10.57 Å", "energy_meV_per_magnetic_atom": 35}]}, "ground_state": {"method": "r²SCAN", "program": "dft", "energy_above_hull_meV_per_atom": 98}, "notes_on_the_results": {"notes": ["By their coarse meshes of k-points, the list's energies can be several meV off.", "The runs in the list of orders had another structure, spin state or filling of the orbitals than the ground state, so their energies don't measure the coupling of its spins.", "The magnetic order is undecided, since the lowest states are too close to rank with confidence. One of them has a net moment of 1.0 μB per formula unit, and the values are for another. Spins are parallel out to 10.00 Å, and opposed in half of the Ni–Ni pairs at 10.56 Å and in half at 11.47 Å. The spins form (001) layers 10.6 Å apart, two up and two down.", "This is the lowest state found from nine collinear starts. The list's distances and energies, per Ni, are from rougher runs with fewer k-points, on the structure to which parallel spins first relaxed. With the two compared states relaxed and with the full k-points, this state lies 3.5 meV per Ni below parallel spins. The list leaves out further states, from +3.3 up.", "Parallel spins gain 28 meV per Ni by a distortion that changes the crystal's symmetry, to which an opposed order led, and the comparison allows for that.", "In its magnetic order, a distortion shifts atoms by up to 0.02 Å, which is averaged out in the structure that is given."]}}